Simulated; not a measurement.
{"property": "adsorption energy", "adsorbate": "SiHMe3", "adsorbate_name": "trimethylsilane", "adsorbate_formula": "C3H10Si", "surface": "W(110), with half a layer of O in threefold hollows (2×1)", "series": ["Adsorption of trimethylsilyl compounds, Me3SiX, on W(110), with half a layer of O in threefold hollows (2×1), changing the group X", "Adsorption of the methylsilanes on W(110), with half a layer of O in threefold hollows (2×1), changing the number of methyl groups", "Adsorption of SiHMe3 on metals with adsorbed O, changing the metal, with its usual cover of O"], "definition": "The energy of the slab with one adsorbate, less those of the relaxed clean slab and the free adsorbate, so that a negative one means binding. It has no zero-point, thermal or spin–orbit term.", "method": "Plane-wave PAW DFT, with a dipole correction and Gaussian smearing of 0.2 eV, extrapolated to none. r²SCAN+rVV10 relaxed the slabs at a cutoff of 570 eV with a Γ-centred 3×3 mesh. rev-vdW-DF2 and vdW-DF2 each relaxed the lowest structure and its references again, with no search of its own (so a looser form may be lower in it) and with the slab scaled to its own lattice, at 510 eV (570 for vdW-DF2). The free adsorbate is in a box, at Γ with 0.01 eV of smearing, relaxed from a conformer that the learned potential OrbMol chose. The DFT code's cutoffs are the middle of a smooth edge, and its single points have its search for lower electronic states. The slab's runs have no spin.", "slab": "The slab was cut from the bulk crystal, with 4 atomic layers. The lowest 2 are held at the bulk's places. Its cell has 64 W and 8 O, and one adsorbate on one side, which is 0.88 per nm².", "search": "The learned potential PET-MAD with D3 and another learned potential proposed poses from 240 starts and 48 further moves. DFT took a few steps in 10 trials, and went on to relax 4. The search was for the whole molecule, and didn't look for its reactions, whose products may lie much lower. Starts were put in contact, so a barrier may lie between the gas and a structure here.", "known_errors": "This sort of face wasn't checked against measurements. On others r²SCAN+rVV10 mostly bound small adsorbates too strongly, with mean errors of 23% for atoms, radicals and CO on bare metals, 31% for other molecules there and 41% on bare conducting compounds. Against the RPA on its own structures, on Cu, Ru, Mo and TiN, r²SCAN+rVV10 bound molecules more strongly by 0.42 eV on average (44%, in 38 cases), and atoms and radicals by 0.45 eV (12%, in 17). rev-vdW-DF2 did so by 21% and 13%. In 70 random cases, two searches that were at least as thorough as this one differed by over 0.05 eV in five (by up to 1.2 eV, or about 50%), and in a sixth only one of them found a minimum with the molecule whole. So a lower structure is missed in a few per cent or more. In 25 cases, 1.3 to 2 times the area moved the energy by 0.02 eV on average (1%), and 0.19 at most. On ten metallic faces two more held layers moved CO's and O's energies by 0.06 eV on average (2%), and by 0.13 at most.", "adsorption_energy_eV": {"r²SCAN+rVV10": -0.91, "rev-vdW-DF2": -0.79, "vdW-DF2": -0.62}, "agreement": "The 3 functionals agree on the sign. They span 0.29 eV, or 32% of r²SCAN+rVV10's value.", "log10_of_the_desorption_rate_per_s": {"about": "Only an estimate, which takes the binding energy for the barrier. Its prefactor of 1e16 per second is assumed, and could be off by two or three powers of ten. Each 0.1 eV of error in the energy is about another, and r²SCAN+rVV10 mostly binds too strongly, so the true rate is probably higher, and may lie outside the range. A reaction may come first.", "150 °C": {"r²SCAN+rVV10": 5, "range_over_the_functionals": [5, 9]}, "300 °C": {"r²SCAN+rVV10": 8, "range_over_the_functionals": [8, 11]}}, "in_r²SCAN+rVV10": {"geometry": {"about": "A bond here is a distance within 0.4 Å of the sum of two covalent radii, or 0.3 Å with H.", "binding": "1 of its H is bonded to 1 W of the surface.", "bonds_to_the_surface": {"adsorbate H (which had bonds to 1 Si) to surface W (which had 1 O among its neighbours)": {"ang": [1.95], "bond_index_ICOBI": [0.18]}}, "height_of_its_lowest_Si_over_the_outermost_O_ang": 2.21, "its_most_changed_bonds_free_and_adsorbed_ang": {"Si–H": [[1.492, 1.579]], "Si–C": [[1.87, 1.853], [1.87, 1.854], [1.87, 1.857]]}, "largest_move_in_the_slab_but_for_H_ang": {"W": 0.1}, "shortest_distance_to_its_periodic_images_ang": 6.09}, "parts_of_the_energy_eV": {"straining_the_slab": 0.11, "straining_the_adsorbate": 0.13, "between_its_periodic_images_without_the_slab": 0.0, "joining_the_two_in_those_shapes": -1.15}, "rVV10's_term_within_the_whole_eV": -0.46, "bader_charges_e": {"net_on_the_adsorbate's_atoms": 0.11, "at_its_closest_bonds_before_and_after": {"adsorbate H (which had bonds to 1 Si)": [-0.72, -0.68], "surface W (which had 1 O among its neighbours)": [0.38, 0.47]}}, "dipole_of_the_free_adsorbate_debye": 0.62, "work_function_clean_and_covered_eV": [5.13, 4.21], "d_band_centre_of_the_clean_site_from_the_fermi_level_eV": {"W": -0.18}, "structure": {"about": "In Å, from the slab's nearest atom, with z along the outward normal.", "cell_ang": [[10.951, 0.0, 0.0], [-3.65, 10.325, 0.0], [0.0, 0.0, 29.0]], "adsorbate": ["Si -0.64 0.00 3.32", "H -0.83 -0.09 1.76", "C 0.87 -0.95 3.83", "H 0.80 -2.00 3.53", "H 0.95 -0.91 4.92", "H 1.77 -0.53 3.40", "C -2.22 -0.78 3.93", "H -2.29 -1.83 3.64", "H -3.09 -0.26 3.54", "H -2.24 -0.72 5.02", "C -0.55 1.81 3.71", "H -1.42 2.35 3.32", "H -0.55 1.94 4.80", "H 0.35 2.27 3.30"], "nearest_atoms_of_the_slab": ["W 0.00 0.00 0.00", "O 0.55 3.44 1.10", "W -2.63 -0.08 -0.05", "O 1.53 0.88 1.14", "O 2.38 -1.73 1.12", "O -3.10 -1.74 1.10", "O -4.01 0.85 1.11", "W -1.70 -2.67 -0.04", "W -0.89 2.63 -0.11", "W 0.93 -2.55 -0.08", "O -2.19 -4.32 1.11", "W 2.87 -0.08 -0.04", "W 1.96 2.50 -0.04"]}}, "as_the_other_functionals_relaxed_it": {"rev-vdW-DF2": {"lattice_longer_by_percent": 0.3, "bond_from_its_H_to_W_ang": 1.97}, "vdW-DF2": {"lattice_longer_by_percent": 2.7, "bond_from_its_H_to_W_ang": 2.07}}, "orbital_levels_from_the_vacuum_eV": {"about": "An empty level within 1.2 eV of the vacuum is left out.", "r²SCAN+rVV10": {"free_adsorbate": {"highest_filled": -7.49}}}, "runs_below": "They are those on the slab with its adsorbate, and any that ran out of memory. The references' had like inputs, and are left out with their warnings. The first steps were stopped after six on purpose, which the DFT code can call a failure.", "run_times": ["relaxations with a learned potential, and not DFT (86 atoms): 17 s on one shared H100.", "search for poses with the learned potential PET-MAD-S 1.6.0 and D3 (86 atoms): 968 s on 16 vCPUs (AMD EPYC).", "r²SCAN+rVV10 first steps from several poses in the DFT code, 3 runs (86 atoms): 758 to 3,935 s each on 8 vCPUs (AMD EPYC, Intel Xeon).", "r²SCAN+rVV10 relaxation, 4 runs (86 atoms): 305 to 3,194 s each on 8 vCPUs (AMD EPYC, Intel Xeon).", "r²SCAN+rVV10 single point, 2 runs (86 atoms): 445 to 1,047 s each on 16 vCPUs (AMD EPYC, Intel Xeon).", "run in the DFT code that needed more memory, 2 runs: 114 to 581 s each on 8 vCPUs (AMD EPYC, Intel Xeon).", "rev-vdW-DF2 relaxation (86 atoms): 808 s on 8 vCPUs (AMD EPYC).", "rev-vdW-DF2 single point (86 atoms): 91 s on 16 vCPUs (Intel Xeon).", "vdW-DF2 relaxation (86 atoms): 2,136 s on 16 vCPUs (Intel Xeon).", "vdW-DF2 single point (86 atoms): 131 s on 16 vCPUs (AMD EPYC)."]}